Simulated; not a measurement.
{"formula": "La2Ir2In", "space_group": "P4/mbm", "property": "electric field gradients and quadrupole couplings", "method": {"name": "r²SCAN", "program": "dft", "known_error": "These runs use's own PAW data, which differ from the ground state's."}, "notes": ["The gradients are for atoms at rest. Vzz is the tensor's principal value of largest size. A coupling is the size of eQVzz/h, for the isotope's tabulated quadrupole moment Q (Stone, IAEA, INDC(NDS)-0833, 2021).", "Spin–orbit coupling is left out, which can move the gradients at and beside Ir and In. In our tests it moved some heavy elements' by next to nothing, and Bi's in Bi₂Se₃ by over half."], "caution": "Some of these results are doubtful; see the notes after them.", "structure": {"cell": {"a": 7.638, "c": 4.083}, "sites": [["La", "4g", 0.1786, 0.6786, 0], ["Ir", "4h", 0.3754, 0.8754, 0.5], ["In", "2b", 0, 0, 0.5]], "relaxed_in": "r²SCAN", "starting_structure": "a calculated one from the Alexandria database"}, "values": {"sites": {"La": {"Vzz_1e21_V_per_m2": -11.3, "asymmetry": 0.34, "isotope": "139La", "quadrupole_coupling_size_MHz": 56.5, "highest_NQR_line_MHz": 12.0}, "Ir": {"Vzz_1e21_V_per_m2": 19.0, "asymmetry": 0.51, "Vzz_axis": "along c", "isotope": "191Ir", "quadrupole_coupling_size_MHz": 374, "highest_NQR_line_MHz": 195}, "In": {"Vzz_1e21_V_per_m2": 4.55, "asymmetry": 0.0, "isotope": "115In", "quadrupole_coupling_size_MHz": 85.0, "highest_NQR_line_MHz": 14.2}}}, "ground_state": {"method": "r²SCAN", "program": "dft", "energy_above_hull_meV_per_atom": 77, "magnetic_order": "none"}, "notes_on_the_results": {"notes": ["By Löwdin's projections in the DFT code, Ir's d orbitals hold 8.17 electrons, and dxy + dx²−y² − (dxz + dyz)/2 − dz² is −0.11, with z along the axis of Vzz. These counts move charge from anions to cations, so they compare only between sites with like neighbours, and to about 0.03 electron. A positive imbalance makes Vzz more positive, but uneven p orbitals, which aren't counted, often outweigh it.", "The gradient at Ir is less sure than the known error says.", "At La and In, a coarser mesh of k-points may change the gradient by up to a quarter, or by 0.04 × 10²¹ V/m² where it is small.", "The remaining notes are on the crystal's structure and ground state.", "Another structure of this formula, one from Alexandria in space group C2/c, lies 76 meV per atom below the crystal."]}, "run_times": {"this_property": ["r²SCAN single point with electric field gradients (10 atoms, 1,664 k-points): 3.0 min on 4 vCPUs (Intel Xeon).", "r²SCAN single point with electric field gradients on a coarser k-mesh as a check (10 atoms, 784 k-points): 79 s on 4 vCPUs (Intel Xeon).", "r²SCAN single point (10 atoms, 384 k-points): 66 s on 4 vCPUs (Intel Xeon).", "Together these used 21 vCPU-minutes."]}}